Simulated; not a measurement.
{"formula": "Rb2LaHgF8", "space_group": "P-1", "property": "band gap", "method": {"name": "HSE06, without phonons or spin–orbit coupling, but for the values that name the coupling", "program": "dft", "known_error": "We have no test on such magnets, and in our tests on 44 magnetic insulators of 3d metals HSE06 missed the measured gap by 0.7 eV on average."}, "notes": ["The least direct gap is taken within one spin.", "HSE06's band edges were sought on its k-mesh, at points where the ground state's bands lie at or near their edges, and where its own levels pointed to a narrower gap. So a place that symmetry doesn't fix is usually taken from those bands, and is only rough.", "That is with the moments along c, and is only an estimate, since a magnet's band edges may be other states in the two methods.", "Coordinates of k are in the reciprocal axes of the conventional cell.", "The remaining notes are on the crystal's structure and ground state.", "r²SCAN can choose the wrong magnetic order, or give one to a crystal that really has none."], "caution": "The crystal's structure or ground state is in some doubt; see the notes after the results.", "structure": {"cell": {"a": 4.104, "b": 6.494, "c": 8.143, "alpha": 86, "beta": 89.49, "gamma": 86.58}, "sites": [["Rb", "2i", 0.4996, 0.5009, 0.7438], ["La", "1a", 0, 0, 0], ["Hg", "1b", 0, 0, 0.5], ["F", "2i", 0.0291, 0.2251, 0.7661], ["F", "2i", 0.0413, 0.1796, 0.2749], ["F", "2i", 0.4146, 0.8084, 0.4828], ["F", "2i", 0.4966, 0.2047, 0.0222]], "relaxed_in": "r²SCAN", "starting_structure": "a calculated one from the Alexandria database"}, "values": {"band_gap_eV": 2.19, "gap_type": "between opposite spins", "valence_top_at": "zone-boundary point k = (0, 0, 0.5)", "conduction_bottom_at": "zone-boundary point k = (0.5, 0.5, 0)", "least_direct_gap_eV": 2.57, "least_direct_gap_at": "near k = (0.17, −0.17, 0.33)", "band_gap_with_spin_orbit_eV": 2.14, "sizes_of_the_largest_moments_within_atomic_spheres_μB": {"Hg": 0.34, "F": 0.17}}, "ground_state": {"method": "r²SCAN", "program": "dft", "energy_above_hull_meV_per_atom": 59, "band_gap_eV": 0.93, "band_gap_with_spin_orbit_eV": 0.88, "magnetic_order": "ferromagnetic", "kind_of_order_is_decided_in_this_method": false}, "notes_on_the_results": {"notes": ["The valence top is in the majority spin, and the conduction bottom in the other.", "The gap with spin–orbit coupling is HSE06's, less the 0.05 eV that the coupling takes from the gap in r²SCAN on this structure.", "The remaining notes are on the crystal's structure and ground state.", "The magnetic order is undecided, since the lowest states are too close to rank with confidence."]}, "run_times": {"this_property": ["HSE06 single point with band energies (12 atoms, 36 k-points, bands at 5 k-points, spin-polarised): 28 s on 16 vCPUs (Intel Xeon)."]}}